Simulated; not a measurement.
{"formula": "Lu2MgFeO6", "space_group": "P-1", "property": "magnetic ground state among collinear orders", "method": {"name": "r²SCAN+U (U = 2.5 eV on Fe)", "program": "dft", "known_error": "On oxides and halides with a U in our tests, it told rightly whether a magnet has a net moment or is an antiferromagnet in 158 of 184, missed measured ordered moments by 0.3 μB on average, and gave an order to 10 of 11 that really have none. Its competing phases and elements may have used any of our builds. Put on one zero, their energies agreed within 0.13 meV per atom in nine of ten, but about one magnetic run in fifty ended in another state."}, "notes": ["The moments are spins alone, and a site's is that within a sphere whose radius is about 0.4 of its atom's shortest bond.", "A label such as O3 counts that element's sites, in the structure's order.", "In our tests on oxides, the gap in r²SCAN with a U missed measured ones by 0.5 eV on average, and was about as often too wide as too narrow.", "With a U, an order of the d orbitals can distort a crystal far more than it really does."], "caution": "Some of these results are doubtful; see the notes after them.", "values": {"magnetic_order": "antiferromagnetic", "kind_of_order_is_decided_in_this_method": true, "net_moment_μB_per_formula_unit": 0.0, "site_moments_μB": {"Fe": [3.27, -3.27], "O3": [0.11, -0.11]}, "list_of_orders": [{"order": "the ground state's order (spins opposed in none of the Fe–Fe pairs at 5.16 Å, all at 5.33 Å, none at 5.38 Å and all at 5.40 Å)", "energy_meV_per_magnetic_atom": -5.1}, {"order": "spins opposed in all of the Fe–Fe pairs at 5.16 Å, none at 5.33 Å, all at 5.38 Å and none at 5.40 Å", "energy_meV_per_magnetic_atom": -5.0}, {"order": "spins opposed in none of the Fe–Fe pairs at 5.16 Å, none at 5.33 Å, all at 5.38 Å and all at 5.40 Å", "energy_meV_per_magnetic_atom": -1.3}, {"order": "parallel spins", "energy_meV_per_magnetic_atom": 0}]}, "structure": {"cell": {"a": 5.153, "b": 5.335, "c": 5.383, "alpha": 117.02, "beta": 93.3, "gamma": 117.58}, "sites": [["Lu", "2i", 0.2289, 0.4486, 0.7326], ["Mg", "1a", 0, 0, 0], ["Fe", "1f", 0.5, 0, 0.5], ["O", "2i", 0.1992, 0.0225, 0.3386], ["O", "2i", 0.244, 0.8536, 0.711], ["O", "2i", 0.303, 0.4973, 0.1637]], "relaxed_in": "r²SCAN+U (U = 2.5 eV on Fe)", "starting_structure": "a guess, made by putting other elements into a known structure and scaling its cell"}, "ground_state": {"method": "r²SCAN+U", "program": "dft", "energy_above_hull_meV_per_atom": 109}, "notes_on_the_results": {"notes": ["By their coarse meshes of k-points, the list's energies can be several meV off.", "The crystal's relaxation began in space group R-3 with 10 atoms in the primitive cell, and didn't keep that symmetry.", "Spins are parallel out to 5.15 Å, and opposed in all of the Fe–Fe pairs at 5.34 Å and in none at 5.38 Å. The spins form alternating (010) layers, 4.0 Å apart.", "This is the lowest state found from 18 collinear starts. The list's distances and energies, per Fe, are from rougher runs with fewer k-points, on one structure close to the final one. With the two compared states relaxed and with the full k-points, this state lies 5.2 meV per Fe below parallel spins. The list leaves out further states, from +1.8 up.", "The electrons with a U may settle in several states, and this is the lowest that a search found in this cell. The orbitals with a U have less symmetry than the starting structure, and the atoms were free to follow."]}}